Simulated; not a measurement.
{"formula": "Tb2Cu(SO4)2(OH)4", "space_group": "P2_1/c", "property": "orbital make-up of the electronic states", "method": {"name": "r²SCAN+U (U = 3 eV on Cu), with Löwdin's projections of the states", "program": "our DFT code", "known_error": "In our tests on eleven compounds of Cr to Ni, VASP's U, which acts on other orbitals than our DFT code's, gave the d states 1 to 9 points more of the valence edge, in one made the lowest empty state another band's, and moved the d states' centre up by up to 0.4 eV and the anion's p down by up to 0.6 in the five where those were compared, while another choice of orbitals often changes a share by 10 to 60% of itself."}, "notes": ["Our DFT code projects the states on free atoms' orbitals, made orthogonal by Löwdin's method, and our own script averages over energy, so counts and shares are approximate.", "A shell's centre is the mean energy of the middle 80% of its filled states, over all its element's atoms, and its marks are the means around their 10% and 90% points. Its count includes its share of the bonds, so a formally empty shell has one too.", "What a shell has below the lowest energy that is counted, as in the 2s bands of N, O and F, is left out, so its count can be short.", "Energies are from the valence-band top, and states are counted down to −12 eV. A shell may have gaps between its marks, so its centre is a mean and needn't be a level. Weight in a distant band can pull a mark far out, and the centre too.", "The U lowers the filled states of the shell that it acts on and raises the empty ones, so these figures depend on its size.", "The shares of the highest filled and the lowest empty state are means over any states that are degenerate with them. Those within 0.3 eV can differ, since a flatter band nearby can outweigh that state.", "The rest of the states lies in shells that aren't named, such as most elements' outer s, or in no orbital, as between the atoms. Most metals' empty p shells aren't projected on, so their neighbours' counts and shares take in part of that weight.", "The d shell of Tb is wide enough to take in part of the neighbours' states, so its weight in the filled states can be too high.", "The remaining notes are on the crystal's structure and ground state.", "Tb is calculated as trivalent, with its 4f electrons held in the core, so their moment and levels are left out. Its PAW file is pslibrary's, regenerated with an added f projector that was set by agreement with VASP.", "Tb's filled 4f level can really lie above the anions' bands, and narrow the gap greatly.", "In our tests on ten oxides and oxychlorides of divalent Cu, the gap in r²SCAN with a U missed measured ones by 0.4 eV on average, and was from 1.0 too narrow to 0.4 too wide.", "r²SCAN+U can choose the wrong magnetic order, or give one to a crystal that really has none."], "caution": "The crystal's structure or ground state is in some doubt; see the notes after the results.", "values": {"filled_shells": {"Tb 5d": {"electrons_per_atom": 1.1, "centre_eV": -4.23, "lower_mark_eV": -7.8, "upper_mark_eV": -1.6}, "Cu 3d": {"electrons_per_atom": 9.2, "centre_eV": -3.06, "lower_mark_eV": -5.3, "upper_mark_eV": -1.4}, "H 1s": {"electrons_per_atom": 0.3, "centre_eV": -5.91, "lower_mark_eV": -7.0, "upper_mark_eV": -3.6}, "S 3p": {"electrons_per_atom": 1.2, "centre_eV": -6.94, "lower_mark_eV": -7.5, "upper_mark_eV": -4.6}, "O 2p": {"electrons_per_atom": 4.9, "centre_eV": -3.49, "lower_mark_eV": -7.1, "upper_mark_eV": -1.2}}, "shares_within_0.3_eV_of_the_valence_band_top_percent": {"O 2p": 71, "Cu 3d": 23, "Tb 5d": 2, "the rest": 4}, "shares_within_0.3_eV_of_the_conduction_band_bottom_percent": {"Cu 3d": 66, "O 2p": 27, "Tb 5d": 2, "the rest": 5}, "shares_of_the_highest_filled_state_percent": {"O 2p": 73, "Cu 3d": 22, "Tb 5d": 1, "the rest": 4}, "shares_of_the_lowest_empty_state_percent": {"Cu 3d": 66, "O 2p": 24, "Tb 5d": 4, "the rest": 6}}, "structure": {"cell": {"a": 6.273, "b": 6.671, "c": 10.724, "beta": 98.17}, "sites": [["Tb", "4e", 0.0763, 0.0074, 0.3188], ["Cu", "2a", 0, 0, 0], ["H", "4e", 0.2497, 0.7139, 0.6238], ["H", "4e", 0.2736, 0.6207, 0.3868], ["S", "4e", 0.361, 0.1701, 0.629], ["O", "4e", 0.1046, 0.6826, 0.6376], ["O", "4e", 0.1219, 0.6573, 0.373], ["O", "4e", 0.1958, 0.0575, 0.5404], ["O", "4e", 0.2505, 0.1937, 0.744], ["O", "4e", 0.4102, 0.1387, 0.076], ["O", "4e", 0.449, 0.5426, 0.8391]], "relaxed_in": "r²SCAN+U (U = 3 eV on Cu)", "starting_structure": "a measured one from the Crystallography Open Database"}, "ground_state": {"method": "r²SCAN+U", "program": "our DFT code", "energy_above_hull_meV_per_atom": 0, "magnetic_order_without_4f_moments": "antiferromagnetic"}, "notes_on_the_results": {"notes": ["The remaining notes are on the crystal's structure and ground state.", "The electrons with a U may settle in several states, and this is the lowest that a search found in this cell."]}, "run_times": {"this_property": ["Our DFT code, r²SCAN+U single point with density of states (42 atoms, 48 k-points, 486-point k-mesh for the density of states, spin-polarised): 5.3 min on 16 vCPUs (AMD EPYC)."]}}